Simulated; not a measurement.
{"formula": "Sr2Pt3SnGe4", "space_group": "P-4m2", "property": "orbital make-up of the electronic states", "method": {"name": "r²SCAN, with Löwdin's projections of the states", "program": "our DFT code", "known_error": "In our tests on 61 crystals, our DFT code and VASP agreed within 0.05 eV on a centre and 1 point on a share nine times in ten, but another choice of orbitals often changes a share by 10 to 60% of itself, and typically moves a centre by 0.1 eV, or by 0.3 for an early metal's d and 0.7 for a metal's p."}, "notes": ["Our DFT code projects the states on free atoms' orbitals, made orthogonal by Löwdin's method, and our own script averages over energy, so counts and shares are approximate.", "A shell's centre is the mean energy of the middle 80% of its filled states, over all its element's atoms, and its marks are the means around their 10% and 90% points. Its count includes its share of the bonds, so a formally empty shell has one too.", "Energies are from the Fermi level, and states are counted down to −12 eV, or −17 for Sn 5s, Sn 5p, Ge 4s and Ge 4p. A shell may have gaps between its marks, so its centre is a mean and needn't be a level. Weight in a distant band can pull a mark far out, and the centre too.", "Densities of states are of both spins, and are converged to about 5%, except beside narrow peaks and in dips. Those at the Fermi level are averaged over about 0.1 eV, so beside a steep edge they take in its tail.", "The rest of the states lies in shells that aren't named, such as most elements' outer s, or in no orbital, as between the atoms. Most metals' empty p shells aren't projected on, so their neighbours' counts and shares take in part of that weight.", "The empty d shell of Sr is projected on for the shares, and not for the counts.", "The d shell of Sr is wide enough to take in part of the neighbours' states, so its weight at the Fermi level can be too high.", "These states are calculated without spin–orbit coupling, which would split Pt 5d and Sn 5p."], "values": {"filled_shells": {"Pt 5d": {"electrons_per_atom": 9.1, "centre_eV": -3.66, "lower_mark_eV": -5.6, "upper_mark_eV": -1.8}, "Sn 5s": {"electrons_per_atom": 1.4, "centre_eV": -7.8, "lower_mark_eV": -11.2, "upper_mark_eV": -1.8}, "Sn 5p": {"electrons_per_atom": 2.6, "centre_eV": -4.23, "lower_mark_eV": -9.6, "upper_mark_eV": -1.0}, "Ge 4s": {"electrons_per_atom": 1.5, "centre_eV": -8.87, "lower_mark_eV": -11.1, "upper_mark_eV": -2.4}, "Ge 4p": {"electrons_per_atom": 3.0, "centre_eV": -3.54, "lower_mark_eV": -6.9, "upper_mark_eV": -0.6}}, "states_at_the_fermi_level_per_eV_per_atom": 0.37, "mean_states_per_eV_per_atom_in_ranges_from_the_fermi_level": {"−1.5 to 0 eV": 0.45, "−0.3 to 0 eV": 0.33, "0 to 0.3 eV": 0.36, "0 to 1.5 eV": 0.28}, "shares_at_the_fermi_level_percent": {"Ge 4p": 38, "Pt 5d": 21, "Sr 4d": 16, "Ge 4s": 8, "Sn 5p": 4, "Sn 5s": 3, "the rest": 10}, "states_at_the_fermi_level_per_eV_per_atom_of_its_element": {"Sr 4d": 0.3, "Pt 5d": 0.25, "Sn 5s": 0.092, "Sn 5p": 0.16, "Ge 4s": 0.073, "Ge 4p": 0.35}}, "structure": {"cell": {"a": 4.412, "c": 10.645}, "sites": [["Sr", "2g", 0, 0.5, 0.2607], ["Pt", "1a", 0, 0, 0], ["Pt", "2g", 0, 0.5, 0.6147], ["Sn", "1b", 0.5, 0.5, 0], ["Ge", "1c", 0.5, 0.5, 0.5], ["Ge", "1d", 0, 0, 0.5], ["Ge", "2g", 0, 0.5, 0.8474]], "relaxed_in": "r²SCAN", "starting_structure": "a calculated one from the Alexandria database"}, "ground_state": {"method": "r²SCAN", "program": "our DFT code", "energy_above_hull_meV_per_atom": 46, "magnetic_order": "none"}, "notes_on_the_results": {"notes": ["Within 1.5 eV of the Fermi level the density of states, per eV and atom and averaged over about 0.1 eV, is highest (0.53) at the lower end of that range. Within 1.5 eV of the Fermi level it is lowest (0.16) at +1.35 eV."]}, "run_times": {"this_property": ["Our DFT code, r²SCAN single point with density of states, 2 runs (10 atoms, 256 k-points, 1,575-point k-mesh for the density of states): 26 to 28 s each on 16 vCPUs (AMD EPYC).", "Of these, the runs added for the analysis of the shells (methods run: r²SCAN) used 7.5 vCPU-minutes.", "Of these, the runs added for the analysis of the Fermi level (methods run: r²SCAN) used 6.9 vCPU-minutes.", "A calculation may also rest on runs that weren't added for it."]}}